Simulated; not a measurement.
{"formula": "Sr2Am(PO4)2", "space_group": "R-3m", "property": "magnetic ground state among collinear orders", "method": {"name": "r²SCAN", "program": "dft", "known_error": "On compounds of Ce, Yb and the actinides in our tests, it told rightly whether a magnet has a net moment or is an antiferromagnet in 29 of 41, and gave moments to 30 of 43 that have no magnetic order."}, "notes": ["The moments are spins alone, and a site's is that within a sphere whose radius is about 0.4 of its atom's shortest bond.", "The values with spin–orbit coupling rest on a further run, with no atom moved and the spins started along c. All the others leave it out.", "Nearly all the compounds of Am from which the hull is built are copies of like elements' compounds, so a missing competing phase is likelier than usual.", "A partly filled 5f shell has several states in r²SCAN, and a calculation can end in one that is up to 0.1 eV per atom above the lowest, with another gap and another ranking of the magnetic orders. In our tests against measurement, r²SCAN bound trivalent americium too weakly, by about 0.8 eV for each Am atom, and tetravalent by 0.4. So it can make americium divalent where it really isn't.", "The moments on americium are the spins alone, without the orbital moment. In trivalent americium, the usual kind, the orbital moment cancels the spin, so americium may really have no moment.", "r²SCAN puts the filled 5f levels of americium too high and the empty ones too low, so the real gap may be much wider than r²SCAN's, as it was by 1.5 to 2 eV in our tests of three dioxides.", "The ground state's two gaps alone don't show whether spin–orbit coupling has inverted the bands.", "With spin–orbit coupling a gap in r²SCAN is usually too narrow, unless the bands are inverted, so it needn't be nearer the real one than the gap without."], "caution": "Some of these results are doubtful; see the notes after them.", "values": {"magnetic_order": "ferromagnetic", "kind_of_order_is_decided_in_this_method": false, "net_moment_μB_per_formula_unit": 7.0, "magnetisation_T": 0.49, "site_moments_μB": {"Am": 6.42}, "with_spin_orbit": {"sizes_of_spin_moments_μB": {"Am": 6.26}, "net_spin_moment_μB_per_formula_unit": 6.87}, "without_it_on_the_same_k_points": {"sizes_of_spin_moments_μB": {"Am": 6.42}, "net_spin_moment_μB_per_formula_unit": 7.0}, "list_of_orders": [{"order": "parallel spins", "energy_meV_per_magnetic_atom": 0}, {"order": "spins opposed in none of the Am–Am pairs at 5.40 Å and all at 7.34 Å", "energy_meV_per_magnetic_atom": 0.2}, {"order": "spins opposed in 2/3 of the Am–Am pairs at 5.40 Å and 2/3 at 7.34 Å", "energy_meV_per_magnetic_atom": 0.8}, {"order": "spins opposed in 2/3 of the Am–Am pairs at 5.40 Å and 1/3 at 7.34 Å", "energy_meV_per_magnetic_atom": 1.0}]}, "structure": {"cell": {"a": 5.404, "c": 19.929}, "sites": [["Sr", "6c", 0, 0, 0.2074], ["Am", "3a", 0, 0, 0], ["P", "6c", 0, 0, 0.4076], ["O", "6c", 0, 0, 0.3306], ["O", "18h", 0.1555, 0.8445, 0.5659]], "relaxed_in": "r²SCAN", "starting_structure": "a guess, made by putting other elements into another crystal's structure, with its cell estimated from like compounds, by learned potentials and a fit to DFT's volumes"}, "ground_state": {"method": "r²SCAN", "program": "dft", "energy_above_hull_meV_per_atom": 32}, "notes_on_the_results": {"notes": ["By their coarse meshes of k-points, the list's energies can be several meV off.", "The magnetic order is undecided, since the lowest states are too close to rank with confidence. One of them has opposed spins and no net moment, and the values are for another.", "This is the lowest state found from four collinear starts. The list's distances and energies, per Am, are from rougher runs with fewer k-points, on the structure relaxed from parallel spins. With the full k-points, and relaxed only where that promised a gain, the best other state lies 0.1 meV per Am higher. The gap depends on the order: in r²SCAN and on the same k-points, another state, with opposed spins and no net moment, has a gap that is 0.16 eV wider. In the rougher runs, an opposed order at +1.0 meV per Am has a gap in r²SCAN that is 0.21 eV wider than parallel spins'."]}}